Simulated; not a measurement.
{"formula": "Fe3Pd8", "space_group": "C2/m", "property": "pair of antisites", "of": {"defect": "Fe and Pd on each other's sites", "charge": 0}, "method": {"name": "r²SCAN supercell, relaxed in a fixed cell", "program": "dft", "known_error": "It wasn't checked against measurement; in our tests larger cells changed it by up to 0.52 eV, and may change it by more where the two atoms aren't neighbours or leave their sites."}, "notes": ["Two nearby atoms of unlike elements, from among Fe and Pd, were exchanged in a ferromagnetic supercell of 66 atoms that repeats every 9.4 Å, and all atoms were relaxed in the fixed cell.", "An element's sites are numbered in the order in which the structure lists them.", "The remaining notes are on the crystal's structure and ground state.", "r²SCAN puts the magnetic metals Cr, Fe and Co too low in energy beside many of their compounds, so one that has been made can seem unstable, most of all where that element is among its competing phases.", "r²SCAN can give a metal moments that are too large, or that the real one lacks, and can choose the wrong order."], "structure": {"cell": {"a": 8.65, "b": 3.795, "c": 9.992, "beta": 105.92}, "sites": [["Fe", "2a", 0, 0, 0], ["Fe", "4i", 0.0946, 0, 0.6388], ["Pd", "4i", 0.1837, 0, 0.2747], ["Pd", "4i", 0.2769, 0, 0.9103], ["Pd", "4i", 0.3691, 0, 0.5455], ["Pd", "4i", 0.4538, 0, 0.1829]], "relaxed_in": "r²SCAN", "starting_structure": "a calculated one from the Alexandria database"}, "values": {"energy_to_exchange_two_nearby_atoms_eV": 0.19}, "ground_state": {"method": "r²SCAN", "program": "dft", "energy_above_hull_meV_per_atom": 7, "magnetic_order": "ferromagnetic"}, "notes_on_the_results": {"notes": ["The cheapest pair is Fe2–Pd4 (2.71 Å), whose exchange takes 0.19 eV.", "The mean distance to the atoms that were nearest to each site goes from 2.72 to 2.74 Å with Pd on Fe2's site (2 Fe and 10 Pd) and from 2.73 to 2.70 Å with Fe on Pd4's site (3 Fe and 9 Pd, which end at 2.65 to 2.86 Å).", "The exchanged atoms' moments: Pd +0.3 μB, against +0.2 on its own site; Fe +3.4 μB, against +3.5 on its own site. Each is counted in a sphere whose size follows the atom's shortest bond, so part of a change can come from that. It changes the crystal's net moment by +0.47 μB.", "A learned potential (PET-OMat) gave DFT its first guesses, and found no other low minimum by pushing the atoms around this pair, leaving aside any in which it goes back. Also relaxed: Fe2–Pd2 (2.74 Å), 0.07 eV higher; Fe1–Pd4 (2.74 Å), 0.07 eV higher; Fe1–Pd2 (2.68 Å), 0.11 eV higher; Fe2–Pd1 (2.77 Å), 0.11 eV higher; Fe2–Pd1 (2.67 Å), 0.11 eV higher; Fe2–Pd3 (2.70 Å), 0.14 eV higher; Fe2–Pd3 (2.72 Å), 0.15 eV higher; Fe2–Pd3 (2.78 Å), 0.15 eV higher; Fe1–Pd2 (2.78 Å), 0.17 eV higher; Fe1–Pd1 (2.77 Å), 0.21 eV higher; Fe1–Pd3 (4.76 Å), 0.30 eV higher. Part of that comparison is only on the relaxation's coarser k-points."]}, "run_times": {"this_property": ["The learned potential PET-OMat, relaxations of a supercell with an antisite pair (66 atoms, 12 defect positions): 37 s on 16 vCPUs (AMD EPYC).", "r²SCAN relaxation in a fixed cell, 5 runs (66 atoms, 3×3×3 k-mesh, spin-polarised): from 10 s (4 steps) to 10 s (5 steps) on one H100 GPU, summing to 50 s.", "r²SCAN relaxation in a fixed cell, 8 runs (66 atoms, 3×3×3 k-mesh, spin-polarised, 4 steps): 3.6 to 8.1 min each on 16 vCPUs, summing to 39 min.", "r²SCAN single point, 35 runs (spin-polarised): from 96 s (66 atoms, 3×3×3 k-mesh) to 18 min (66 atoms, 150 k-points) on 16 vCPUs, summing to 3.2 h.", "r²SCAN single point, 10 runs (66 atoms, spin-polarised): from 8 s (3×3×3 k-mesh) to 24 s (150 k-points) on one H100 GPU, summing to 1.9 min.", "r²SCAN single point (11 atoms, 162 k-points, spin-polarised): 61 s on 4 vCPUs (Intel Xeon Platinum 8175M).", "Together these used 61 vCPU-hours and 2.8 min of an H100.", "Its runs, timed or not, include those on the perfect crystal."]}}